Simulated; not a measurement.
{"formula": "Tl2O", "space_group": "R-3m", "property": "electric field gradients and quadrupole couplings", "method": {"name": "r²SCAN+rVV10", "program": "dft", "known_error": "In our tests on 74 crystals, 83 quadrupole couplings of various elements lay typically 10% from the measured ones, and within 25% four times in five, though small ones can be far off."}, "notes": ["The gradients are for atoms at rest. Vzz is the tensor's principal value of largest size. A coupling is the size of eQVzz/h, for the isotope's tabulated quadrupole moment Q (Stone, IAEA, INDC(NDS)-0833, 2021). A site's number counts its element's sites in the structure's order.", "Spin–orbit coupling is left out, which can move the gradients at and beside Tl. In our tests it moved some heavy elements' by next to nothing, and Bi's in Bi₂Se₃ by over half.", "We haven't compared a gradient at Tl1 and Tl2 with measurement, so the known error doesn't cover it.", "The remaining notes are on the crystal's structure and ground state.", "With spin–orbit coupling a gap in r²SCAN+rVV10 is usually too narrow, so it needn't be nearer the real one than the gap without."], "caution": "The crystal's structure or ground state is in some doubt; see the notes after the results.", "structure": {"cell": {"a": 3.504, "c": 38.273}, "sites": [["Tl", "6c", 0, 0, 0.1225], ["Tl", "6c", 0, 0, 0.2897], ["O", "6c", 0, 0, 0.4165]], "relaxed_in": "r²SCAN+rVV10", "starting_structure": "a calculated one from the Materials Project"}, "values": {"sites": {"Tl1": {"Vzz_1e21_V_per_m2": -13.8, "asymmetry": 0.0}, "Tl2": {"Vzz_1e21_V_per_m2": -13.9, "asymmetry": 0.0}, "O": {"Vzz_1e21_V_per_m2": -1.35, "asymmetry": 0.0, "Vzz_axis": "along c", "isotope": "17O", "quadrupole_coupling_size_MHz": 0.836, "highest_NQR_line_MHz": 0.251}}}, "ground_state": {"method": "r²SCAN+rVV10", "program": "dft", "energy_above_hull_meV_per_atom": 0, "magnetic_order": "none"}, "notes_on_the_results": {"notes": ["By Löwdin's projections, O's p orbital along the axis of Vzz holds 1.64 electrons, and the two across it 1.62 each on average. These counts move charge from anions to cations, so they compare only between sites with like neighbours, and to about 0.03 electron. In our tests an imbalance of under 0.2 electron followed the gradient poorly.", "The remaining notes are on the crystal's structure and ground state.", "The crystal's relaxation began in space group C2/m with 6 atoms in the primitive cell, and ended within 0.03 Å of the higher symmetry of space group R-3m.", "At its size, the gap in r²SCAN+rVV10 is typically 20 to 40% too narrow, by our tests, and can be under half the real one."]}, "run_times": {"this_property": ["r²SCAN+rVV10 single point with electric field gradients (6 atoms, 288 k-points): 14 s on 4 vCPUs (AMD EPYC).", "r²SCAN+rVV10 single point (6 atoms, 288 k-points): 19 s on 4 vCPUs (AMD EPYC).", "Together these used 2.2 vCPU-minutes."]}}